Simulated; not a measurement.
{"formula": "Li2AgNpCl8", "space_group": "P-1", "property": "magnetic ground state among collinear orders", "method": {"name": "r²SCAN+rVV10", "program": "dft", "known_error": "On compounds of Ce, Yb and the actinides in our tests, it told rightly whether a magnet has a net moment or is an antiferromagnet in 29 of 41, and gave moments to 30 of 43 that have no magnetic order."}, "notes": ["The moments are spins alone, and a site's is that within a sphere whose radius is about 0.4 of its atom's shortest bond.", "A label such as Cl1 counts that element's sites, in the structure's order.", "The values with spin–orbit coupling rest on a further run, with no atom moved and the spins started along c. All the others leave it out. A small change in an actinide's spin doesn't show that the coupling matters little.", "A partly filled 5f shell has several states in r²SCAN, and a calculation can end in one that is up to 0.1 eV per atom above the lowest, with another gap and another ranking of the magnetic orders.", "The moments on neptunium are the spins alone, without the orbital moment, which opposes the spin and is usually as large or larger. The real moments on neptunium, and their order, may be quite different, or they may vanish.", "r²SCAN puts the filled 5f levels of neptunium too high and the empty ones too low, so the real gap may be much wider than r²SCAN's, as it was by 1.5 to 2 eV in our tests of three dioxides."], "caution": "Some of these results are doubtful; see the notes after them.", "structure": {"cell": {"a": 6.256, "b": 6.865, "c": 7.927, "alpha": 71.02, "beta": 86.64, "gamma": 68.56}, "sites": [["Li", "2i", 0.4004, 0.3806, 0.1738], ["Ag", "1a", 0, 0, 0], ["Np", "1b", 0, 0, 0.5], ["Cl", "2i", 0.0813, 0.2141, 0.6967], ["Cl", "2i", 0.0657, 0.2821, 0.2061], ["Cl", "2i", 0.4015, 0.7468, 0.0566], ["Cl", "2i", 0.4277, 0.7545, 0.5345]], "relaxed_in": "r²SCAN+rVV10", "starting_structure": "a calculated one from the Alexandria database"}, "values": {"magnetic_order": "ferrimagnetic", "kind_of_order_is_decided_in_this_method": false, "net_moment_μB_per_formula_unit": 2.0, "magnetisation_T": 0.078, "site_moments_μB": {"Ag": -0.37, "Np": 2.8, "Cl1": -0.13, "Cl3": -0.12}, "with_spin_orbit": {"sizes_of_spin_moments_μB": {"Ag": 0.37, "Np": 2.65}, "net_spin_moment_μB_per_formula_unit": 1.88}, "without_it_on_the_same_k_points": {"sizes_of_spin_moments_μB": {"Ag": 0.37, "Np": 2.8}, "net_spin_moment_μB_per_formula_unit": 2.0}, "list_of_orders": [{"order": "spins opposed in all of the Ag–Np pairs at 3.96 Å, all of the Ag–Ag pairs at 6.26 Å, none of the Ag–Np pairs at 6.72 Å and all of the Ag–Ag pairs at 6.87 Å", "energy_meV_per_magnetic_atom": -0.1}, {"order": "the ground state's order (spins opposed in all of the Ag–Np pairs at 3.96 Å, none of the Ag–Ag pairs at 6.26 Å, all of the Ag–Np pairs at 6.72 Å and none of the Ag–Ag pairs at 6.87 Å)", "energy_meV_per_magnetic_atom": 0}, {"order": "spins opposed in all of the Ag–Np pairs at 3.96 Å, none of the Ag–Ag pairs at 6.26 Å, none of the Ag–Np pairs at 6.72 Å and all of the Ag–Ag pairs at 6.87 Å", "energy_meV_per_magnetic_atom": 0.5}]}, "ground_state": {"method": "r²SCAN+rVV10", "program": "dft", "energy_above_hull_meV_per_atom": 34}, "notes_on_the_results": {"notes": ["By their coarse meshes of k-points, the list's energies can be several meV off.", "The crystal's relaxation moved far from the starting structure.", "The magnetic order is undecided, since the lowest states are too close to rank with confidence. One of them has opposed spins and no net moment, and the values are for another.", "No state is clearly lower than this one, of those found from 18 collinear starts. The list's distances and energies, per Np, are from rougher runs with fewer k-points, on the structure relaxed from parallel spins. With the two compared states relaxed and with the full k-points, the lowest of them lies 0.2 meV per Np below this state, which is too little to count. Some spins of a parallel start turned over by themselves, so there is no relaxed parallel state to compare with. The gap depends on the order: in r²SCAN+rVV10 and on the same k-points, another state, with opposed spins and no net moment, has a gap that is 0.06 eV wider. The list leaves out further states, from +1.4 up."]}}